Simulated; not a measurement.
{"formula": "Cu6NbO8", "space_group": "I422", "property": "magnetic moments under pressure", "method": {"name": "r²SCAN, from cells of slightly less and more volume with the shape and atoms relaxed, at 0 K", "program": "dft", "known_error": "In our tests of r²SCAN on three strongly magnetic metals, the net moment's fall with pressure was within 12% of the measured one in two of them, but three times too small in YFe₂, and in 29 crystals whose d ln m/d ln V was 1 or more, another meta-GGA found no magnetic order in half, and typically differed by a factor of two in the rest."}, "notes": ["The remaining notes are on the crystal's structure and ground state.", "r²SCAN binds monovalent Cu in oxides too weakly against divalent Cu and the metal, by about 0.1 eV for each Cu atom in our test against measurement. So it makes Cu₂O unstable against CuO and Cu, though the real one is stable.", "Without a U, r²SCAN can turn an insulating oxide or halide with moments into a metal.", "r²SCAN can give a metal moments that are too large, or that the real one lacks, and can choose the wrong order."], "caution": "Some of these results are doubtful; see the notes after them.", "values": {"log_moment_slope_with_log_volume": 1.74, "hydrostatic_bulk_modulus_GPa": 128}, "structure": {"cell": {"a": 6.44, "c": 9.182}, "sites": [["Cu", "4c", 0, 0.5, 0], ["Cu", "8j", 0.2686, 0.7686, 0.25], ["Nb", "2a", 0, 0, 0], ["O", "16k", 0.0228, 0.2711, 0.8658]], "relaxed_in": "r²SCAN", "starting_structure": "a calculated one from the Alexandria database"}, "ground_state": {"method": "r²SCAN", "program": "dft", "energy_above_hull_meV_per_atom": 122, "magnetic_order": "antiferromagnetic"}, "notes_on_the_results": {"notes": ["With 2% less and more volume (steps of 0.02 in ln V), and the shape and atoms relaxed, in the same magnetic order, the pressure changes by +2.60 and −2.53 GPa, which is a bulk modulus of 128 GPa. Each 1% of volume changes a by 0.43% and c by 0.14%.", "The integral of the spin density's size, which is 0.24 μB per atom, changes by −3.39% when squeezed and by +3.56% when stretched, so d ln m/d ln V is 1.74.", "Its elastic constants didn't settle whether the structure is mechanically stable, and these results are for it with its symmetry kept.", "The remaining notes are on the crystal's structure and ground state.", "The crystal's relaxation began in space group Fm-3m with 15 atoms in the primitive cell, and didn't keep that symmetry.", "The ground state's Fermi level lies about 0.3 eV above a gap of about 0.3 eV, with 2 electrons between them for every 30 atoms."]}, "run_times": {"this_property": ["r²SCAN relaxation in a fixed cell, 5 runs (30 atoms, 256 k-points, spin-polarised): from 94 s (2 steps) to 3.1 min (4 steps) on 16 vCPUs (AMD EPYC), summing to 11 min."]}}